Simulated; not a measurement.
{"formula": "TbB3O6", "space_group": "Pbcn", "property": "lattice thermal conductivity", "of": {"temperature_K": 300}, "method": {"name": "the phonons' Boltzmann equation with three-phonon, four-phonon and isotope scattering, and wave-like tunnelling between branches, on forces from r²SCAN", "program": "Our DFT code, phono3py 4.13 and FourPhonon 1.3, with our own scripts for the force constants", "known_error": "In our test of r²SCAN near 300 K on 44 crystals that are bonded in three dimensions, it lay typically 13% above single crystals' measured values and 50% above polycrystals', and one in ten was off by a factor of 2."}, "notes": ["The crystal is taken as perfectly ordered, and any mixing of its elements on one kind of site, as in a solid solution, would usually lower the conductivity, and greatly if their masses differ widely.", "The conductivity is a mean over directions, for the perfect lattice as it is at 0 K, whether or not that survives to this temperature.", "The force constants were fitted to the forces in 36 randomly displaced supercells, with Born charges found by perturbation theory in our DFT code with r²SCAN.", "The strongest bonds set the cubic forces' share, which says little of a loosely held atom.", "The carriers' medians are weighted by the heat that each mode carries, and that of the free path needn't be the product of the other two. These medians follow whichever modes still carry the heat, so more scattering can raise them.", "The carriers' speed along a direction is only its part that way, and the figures that name no direction are of the mean.", "Branches are counted from the lowest at each wavevector.", "The phonons' mesh has 125 wavevectors, and a listed mode's share of the heat is that of all its equivalent wavevectors together. The modes nearest Γ also stand for the longer waves that the mesh misses, so their shares, and those of the lowest frequencies, depend on the mesh.", "Tunnelling between branches is in the conductivity, and is left out of the shares of the heat and of the medians.", "The 4f levels of Tb, which scatter phonons and hold heat in a real crystal, are left out.", "An element's sites are numbered in the order in which the structure lists them.", "Wavevectors q are in the reciprocal axes of the conventional cell.", "Our tests of these vibrations against measurement had no crystal with a partly filled 4f shell in the core.", "The remaining notes are on the crystal's structure and ground state.", "A real form can lie above another if it is made at high pressure or temperature. DFT can also misrank two forms, as r²SCAN puts rutile above anatase, and hcp Co above bcc.", "Tb is calculated as trivalent, with its 4f electrons held in the core, so their moment and levels are left out. Its PAW file is pslibrary's, regenerated with an added f projector that was set by agreement with VASP.", "Tb's filled 4f level can really lie above the anions' bands, and narrow the gap greatly.", "The gap in r²SCAN is usually too narrow, unless a real 4f level lies inside it."], "caution": "The crystal's structure or ground state is in some doubt; see the notes after the results.", "structure": {"cell": {"a": 8.268, "b": 6.089, "c": 7.761}, "sites": [["Tb", "4c", 0, 0.0091, 0.25], ["B", "4c", 0, 0.5118, 0.25], ["B", "8d", 0.1841, 0.3829, 0.5061], ["O", "8d", 0.0811, 0.3586, 0.3663], ["O", "8d", 0.1162, 0.3398, 0.6679], ["O", "8d", 0.1607, 0.0605, 0.9933]], "relaxed_in": "r²SCAN", "starting_structure": "a calculated one from the Materials Project"}, "values": {"conductivity_W_per_m_K": 5.7, "conductivity_by_axis_W_per_m_K": {"a": 3.5, "b": 4.7, "c": 8.8}, "isotopically_pure_conductivity_W_per_m_K": 5.9, "conductivity_in_100_nm_grains_W_per_m_K": 4.4, "conductivity_by_axis_within_one_100_nm_grain_W_per_m_K": {"a": 2.6, "b": 3.4, "c": 7.3}, "frequency_below_which_heat_is_carried_in_100_nm_grains_cm-1": {"50%": 94, "90%": 618}, "percent_of_heat_by_the_lowest_three_branches_in_100_nm_grains": 37, "lattice_thermal_diffusivity_mm2_per_s": 2.4, "isochoric_heat_capacity_MJ_per_m3_K": 2.39, "heat_carriers": {"median_free_path_nm": 18, "median_speed_km_per_s": 3.0, "median_lifetime_ps": 6.3, "percent_of_heat_capacity_that_carries_half_the_heat": 1.6}, "heat_carriers_along_the_best_direction": {"median_speed_km_per_s": 2.8, "median_lifetime_ps": 4.2, "percent_of_heat_capacity_that_carries_half_the_heat": 2.2}, "heat_carriers_along_the_worst_direction": {"median_speed_km_per_s": 2.2, "median_lifetime_ps": 8.4, "percent_of_heat_capacity_that_carries_half_the_heat": 0.4}, "frequency_below_which_heat_is_carried_cm-1": {"50%": 78, "90%": 509}, "percent_of_heat_by_frequency_cm-1": {"0 to 100": 63, "100 to 200": 15, "200 to 300": 7, "300 to 400": 2, "400 to 500": 3, "500 to 600": 2, "600 to 700": 4, "over 700": 5}, "percent_of_heat_by_branch": {"1": 19, "2": 17, "3": 7, "4": 12, "5": 6, "6": 3, "7 to 120": 35}, "modes_that_carry_the_most_heat": [{"branch": 4, "at": "q = (0, 1/5, 0)", "equivalent_wavevectors": 2, "frequency_cm-1": 71, "speed_km_per_s": 6.0, "lifetime_ps": 18, "percent_of_heat": 4.8}, {"branch": 4, "at": "q = (1/5, 1/5, 0)", "equivalent_wavevectors": 4, "frequency_cm-1": 78, "speed_km_per_s": 5.2, "lifetime_ps": 10, "percent_of_heat": 3.0}, {"branch": 2, "at": "q = (1/5, 0, 1/5)", "equivalent_wavevectors": 4, "frequency_cm-1": 44, "speed_km_per_s": 3.3, "lifetime_ps": 28, "percent_of_heat": 2.9}, {"branch": 1, "at": "q = (1/5, 1/5, 1/5)", "equivalent_wavevectors": 8, "frequency_cm-1": 52, "speed_km_per_s": 2.9, "lifetime_ps": 16, "percent_of_heat": 2.6}, {"branch": 1, "at": "q = (1/5, 0, 0)", "equivalent_wavevectors": 2, "frequency_cm-1": 20, "speed_km_per_s": 2.5, "lifetime_ps": 80, "percent_of_heat": 2.5}, {"branch": 1, "at": "q = (0, 1/5, 1/5)", "equivalent_wavevectors": 4, "frequency_cm-1": 51, "speed_km_per_s": 4.0, "lifetime_ps": 13, "percent_of_heat": 2.4}, {"branch": 4, "at": "q = (0, 0, 1/5)", "equivalent_wavevectors": 2, "frequency_cm-1": 65, "speed_km_per_s": 6.6, "lifetime_ps": 9.7, "percent_of_heat": 2.3}, {"branch": 1, "at": "q = (1/5, 0, 1/5)", "equivalent_wavevectors": 4, "frequency_cm-1": 36, "speed_km_per_s": 3.2, "lifetime_ps": 24, "percent_of_heat": 2.3}], "heat_capacity_weighted_anharmonic_linewidth_percent_of_frequency": 1.6, "cubic_forces_at_classical_thermal_displacements_percent_of_harmonic": 12, "four_phonon_percent_of_heat_carrying_phonons_scattering": 7, "tunnelling_percent_of_conductivity": 9}, "ground_state": {"method": "r²SCAN", "program": "our DFT code", "energy_above_hull_meV_per_atom": 26, "magnetic_order_without_4f_moments": "none"}, "notes_on_the_results": {"notes": ["The conductivity would be 7% higher without four-phonon scattering, and unchanged in the relaxation-time approximation.", "Our own correction for the longest sound waves, which phono3py's mesh samples poorly, gives 14% of the conductivity.", "The grains' walls are taken to scatter every phonon. The conductivity in grains includes 0.50 W/(m K) of tunnelling, which was calculated again with the walls' scattering added to the modes' widths. The values by axis within one grain include tunnelling.", "Tunnelling isn't calculated again for the mean values without four-phonon scattering and with one isotope of each element, but is held at 0.50 W/(m K).", "By the fitted force constants, the lowest optical mode at Γ is 28 cm⁻¹, moving the atoms mostly along a, with 70% of its kinetic energy on Tb and 26% on O (12% on O3); and the lowest mode of the waves that double the cell, at q = (1/2, 0, 0), is 48 cm⁻¹, moving the atoms mostly along b, with 60% of its kinetic energy on Tb and 32% on O (11% on O3 and 11% on O2). Under 40 cm⁻¹ the fit can be off by tens of cm⁻¹, and can hide a weak instability. A mode can be low because its atoms are heavy, so these shares needn't show which atom is held most loosely.", "A separate calculation of its harmonic spectrum, by frozen waves, found no imaginary mode at its own wavevectors.", "The remaining notes are on the crystal's structure and ground state.", "The crystal lies 26 meV per atom above another structure of this formula, one from the Materials Project in space group Pnma."]}, "run_times": {"this_property": ["Drawing of randomly displaced supercells: 3 s on 4 vCPUs (AMD EPYC).", "Our DFT code, r²SCAN single point, 40 runs: from 7 s (160 atoms, 2 k-points) to 60 s (200 atoms, 2×2×2 k-mesh) on 16 vCPUs, summing to 17 min.", "Our DFT code, r²SCAN DFPT permittivity and Born charges with their ground state (40 atoms, 24 k-points): 3.5 min on 16 vCPUs (Intel Xeon).", "phono3py and FourPhonon, phonon Boltzmann transport with three-phonon scattering and randomly sampled four-phonon processes, after a fit of force constants to given forces (40 atoms, 125 three-phonon q-points): 10 min on 16 vCPUs (AMD EPYC).", "Together these used 8.2 vCPU-hours."]}}